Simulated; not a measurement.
{"formula": "TaRu3", "space_group": "P-6m2", "property": "dilute substitutional solute", "of": {"solute": "Mn"}, "method": {"name": "r²SCAN supercell, relaxed in a fixed cell and corrected for its strain", "program": "dft", "known_error": "In pure non-magnetic metals, plain r²SCAN missed 22 measured heats of solution by 0.13 eV on average and up to 0.5, 32 changes of volume by 0.6 Å³ and up to 3.8, with transition metals' the worst, and 18 bindings with a vacancy by 0.07 eV and up to 0.2, and all three heats at saturation were 0.3 to 0.7 eV too high; no compound was checked."}, "notes": ["One atom of Mn took the place of one of Ta or Ru in a supercell of 48 atoms that repeats every 9.5 Å, and the atoms were relaxed in the fixed cell. Each of three unlike sites was calculated.", "No site between the atoms was calculated. Each relaxation kept its starting symmetry, so a lower form with less would have been missed. Zero-point motion and the entropy of vibrations are left out.", "An element's sites are numbered in the order in which the structure lists them.", "The values leave out spin–orbit coupling."], "caution": "The crystal's structure or ground state is in some doubt; see the notes after the results.", "structure": {"cell": {"a": 2.754, "c": 8.909}, "sites": [["Ta", "1a", 0, 0, 0], ["Ru", "1b", 0, 0, 0.5], ["Ru", "2h", "1/3", "2/3", 0.2661]], "relaxed_in": "r²SCAN", "starting_structure": "an ordered model of a disordered alloy, made by putting other elements into a structure from the Materials Project or the Crystallography Open Database and relaxing it with the learned potential PET-OMat"}, "values": {"replaces": "Ta", "heat_of_solution_from_its_element_eV": -1.37, "chemical_potential_of_the_replaced_atom_for_that_heat_from_its_element_eV": -1.07, "heat_of_solution_at_saturation_eV": -0.85, "change_of_volume_Å3_per_solute_atom": -5.1, "solute_moment_μB": 3.2}, "ground_state": {"method": "r²SCAN", "program": "dft", "energy_above_hull_meV_per_atom": 311, "magnetic_order": "none"}, "notes_on_the_results": {"notes": ["Its heat of solution on Ta is −1.37 eV, counted from antiferromagnetic δ-Mn (space group Im-3m, lower in r²SCAN than its usual form), so dissolving it gives off heat. That is for the growth of the host that favours the solute most, with a chemical potential, counted from the element at 0 K, of −1.07 eV for Ta, in equilibrium with elemental Ru. It would be 0.06 eV on Ru2 and 0.07 eV on Ru1, in the growth that favours each. At saturation the heat on Ta is −0.85 eV, with chemical potentials, counted from the elements at 0 K, of −0.51 eV for Mn and −1.07 eV for Ta, in equilibrium with elemental Ru and solid TaMnRu₂ from the Materials Project. With little or no cost even then, it may dissolve far beyond the dilute limit, or form a compound that isn't listed. The host lies 311 meV per atom above its competing phases, which set the chemical potentials. Its own atoms' are on average that much higher, and one element's may be several times that, which would shift the heats.", "Relaxing moves the nearest atoms: 6 Ta by 0.04 Å inwards on average; 6 Ru by 0.04 Å inwards on average. By the cell's stress and the host's bulk modulus, each atom of Mn would shrink the crystal by 5.1 Å³, or 35% of a mean atom's volume. For the fixed cell's strain, 0.02 eV has been taken off its energy there. The Mn has a moment of 3.19 μB. A real solute's may fluctuate or be screened, which this calculation can't show, and its size and heat depend on it. The cell has a net moment of 3.26 μB, along the solute's.", "The remaining notes are on the crystal's structure and ground state.", "Another structure of this formula, one from the Materials Project in space group Pm-3m, lies 246 meV per atom below the crystal."]}, "run_times": {"this_property": ["Choice of a supercell: 5 s on 16 vCPUs (AMD EPYC).", "r²SCAN single point, 3 runs (4 atoms, 2,592 k-points): 9 to 12 s each on 4 vCPUs, summing to 32 s.", "r²SCAN single point, 6 runs (48 atoms, spin-polarised): from 40 s (25 k-points) to 5.1 min (6×6×6 k-mesh) on 16 vCPUs (AMD EPYC), summing to 16 min.", "r²SCAN relaxation in a fixed cell, 9 runs (48 atoms, 25 k-points): from 26 s (4 steps) to 79 s (spin-polarised, 5 steps) on 16 vCPUs (AMD EPYC), summing to 7.2 min.", "Together these used 6.1 vCPU-hours.", "Its runs, timed or not, include those on the perfect crystal, but not any shared ones behind its elements' energies and its competing phases."]}}